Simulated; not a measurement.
{"formula": "CaLaY", "space_group": "P4/nmm", "property": "magnetic ground state among collinear orders", "method": {"name": "r²SCAN", "program": "dft", "known_error": "On metals with no moment on V to Ni or in an f shell in our tests, it told rightly whether a magnet has a net moment or is an antiferromagnet in 4 of 7, gave moments to 7 of 18 that have no magnetic order, and made weak magnets' moments several times too large. Its competing phases and elements may have used any of our builds. Put on one zero, their energies agreed within 0.13 meV per atom in nine of ten, but about one magnetic run in fifty ended in another state."}, "notes": ["The moments are spins alone, and a site's is that within a sphere whose radius is about 0.4 of its atom's shortest bond.", "r²SCAN can give a metal moments that are too large, or that the real one lacks, and can choose the wrong order."], "caution": "Some of these results are doubtful; see the notes after them.", "values": {"magnetic_order": "antiferromagnetic", "kind_of_order_is_decided_in_this_method": true, "net_moment_μB_per_formula_unit": 0.0, "site_moments_μB": {"Ca": [0.03, -0.03], "Y": [0.59, -0.59]}, "list_of_orders": [{"order": "the ground state's order (spins opposed in all of the Y–Y pairs at 8.85 Å)", "energy_meV_per_magnetic_atom": -0.2}, {"order": "parallel spins", "energy_meV_per_magnetic_atom": 0}, {"order": "spins opposed in half of the La–La pairs at 3.78 Å and all of the Y–Y pairs at 8.85 Å (0.2 μB on La and 0.4 μB on Y)", "energy_meV_per_magnetic_atom": 83}]}, "structure": {"origin_choice": 2, "cell": {"a": 3.729, "c": 16.54}, "sites": [["Ca", "2c", 0.25, 0.25, 0.0927], ["La", "2c", 0.25, 0.25, 0.4179], ["Y", "2c", 0.25, 0.25, 0.7355]], "relaxed_in": "r²SCAN", "starting_structure": "a calculated one from the Alexandria database"}, "ground_state": {"method": "r²SCAN", "program": "dft", "energy_above_hull_meV_per_atom": 35}, "notes_on_the_results": {"notes": ["By their coarse meshes of k-points, the list's energies can be several meV off.", "Spins are parallel out to 8.34 Å, and opposed in all of the Y–Y pairs at 9.14 Å and in none at 9.77 Å. The spins form (001) layers 7.8 to 8.7 Å apart, two up and two down.", "This is the lowest state found from seven collinear starts. The list's distances and energies, per Y, are from rougher runs with fewer k-points, on the structure relaxed from parallel spins. With the two compared states relaxed and with the full k-points, this state lies 12.2 meV per Y below parallel spins. The list leaves out further states, from +97 up.", "This order ends lower than in the list, after a relaxation that strains the crystal by up to 2.9%."]}}